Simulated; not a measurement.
{"formula": "Ag2SiTe3", "space_group": "Cmc2_1", "property": "Seebeck coefficient against doping and temperature", "of": {"carriers": "holes"}, "method": {"name": "Boltzmann equation at a constant relaxation time, on HSE06's bands with spin–orbit coupling, as our own script fitted them to its levels and r²SCAN's", "program": "The DFT code and BoltzTraP2 26.3.1", "known_error": "In our tests on 16 doped crystals with gaps under 1 eV in r²SCAN, it missed 66 measured coefficients by 20 μV/K in the median, and nine in ten by under 70."}, "notes": ["BoltzTraP2 interpolated the bands from 217 k-points that symmetry leaves distinct, and misses further points near the edges by about 2 meV.", "Each mass is that of one parabolic band with as many holes and the same conductivity or Seebeck coefficient.", "The values without an axis are for grains of all orientations side by side.", "While one sign of carrier conducts, the coefficient depends on how the relaxation time changes with energy, and not on its length. The second set of values has scattering in proportion to the density of states, which in doped crystals missed measurements by more, nearly always falling short, and sometimes had the wrong sign.", "Doping only moves the Fermi level in the static crystal's bands, which is crude at 10²¹ per cm³. Phonon drag and polarons are left out, and whether the crystal can be so doped or so heated isn't calculated.", "The remaining notes are on the crystal's structure and ground state.", "r²SCAN+rVV10 puts Cu's and Ag's filled d levels too high, so such a compound's gap is typically 0.6 to 1.1 eV too narrow, and can close."], "caution": "Some of these results are doubtful; see the notes after them.", "values": {"net_doping_per_cm3": [1e+18, 1e+19, 1e+20, 1e+21], "seebeck_coefficient_microvolt_per_K": {"300 K": [403, 218, 107, 42], "600 K": [556, 363, 199, 76], "900 K": [628, 444, 259, 102]}, "seebeck_coefficient_with_scattering_by_density_of_states_microvolt_per_K": {"300 K": [321, 136, 3, 35], "600 K": [438, 243, 77, 43], "900 K": [504, 323, 143, 49]}, "seebeck_coefficient_by_axis_microvolt_per_K": {"a": {"300 K": [465, 283, 151, 31], "600 K": [606, 409, 224, 64], "900 K": [639, 463, 269, 96]}, "b": {"300 K": [419, 236, 124, 51], "600 K": [582, 388, 220, 84], "900 K": [650, 464, 275, 105]}, "c": {"300 K": [390, 203, 87, 41], "600 K": [533, 340, 180, 74], "900 K": [613, 427, 245, 101]}}, "conductivity_over_relaxation_time_1e18_per_ohm_m_s": {"300 K": [0.074, 0.69, 4.6, 27], "600 K": [0.046, 0.45, 3.8, 26], "900 K": [0.035, 0.34, 3.2, 24]}, "conductivity_over_relaxation_time_by_axis_1e18_per_ohm_m_s": {"a": {"300 K": [0.019, 0.19, 2.2, 15], "600 K": [0.019, 0.19, 1.9, 14], "900 K": [0.017, 0.17, 1.7, 12]}, "b": {"300 K": [0.049, 0.47, 3.7, 27], "600 K": [0.037, 0.36, 3.3, 27], "900 K": [0.031, 0.31, 2.9, 25]}, "c": {"300 K": [0.15, 1.4, 7.7, 38], "600 K": [0.083, 0.8, 6.2, 36], "900 K": [0.057, 0.56, 5.0, 34]}}, "undoped_seebeck_coefficient_microvolt_per_K": {"600 K": -65, "900 K": 23}, "undoped_seebeck_coefficient_with_scattering_by_density_of_states_microvolt_per_K": {"600 K": -356, "900 K": -101}, "undoped_seebeck_coefficient_by_axis_microvolt_per_K": {"a": {"600 K": -476, "900 K": -220}, "b": {"600 K": -17, "900 K": 111}, "c": {"600 K": 83, "900 K": 86}}, "undoped_conductivity_over_relaxation_time_1e18_per_ohm_m_s": {"600 K": 7.1e-05, "900 K": 0.0058}, "undoped_conductivity_over_relaxation_time_by_axis_1e18_per_ohm_m_s": {"a": {"600 K": 4.7e-05, "900 K": 0.004}, "b": {"600 K": 5.4e-05, "900 K": 0.0048}, "c": {"600 K": 0.00011, "900 K": 0.0088}}, "undoped_carriers_of_each_sign_per_cm3": {"600 K": 740000000000000.0, "900 K": 8.8e+16}, "fermi_level_below_the_valence_band_top_eV": {"300 K": [-0.05, 0.01, 0.11, 0.28], "600 K": [-0.19, -0.07, 0.06, 0.28], "900 K": [-0.37, -0.19, 0.0, 0.26]}, "conductivity_mass_in_electron_masses": {"300 K": [0.38, 0.41, 0.62, 1.1], "600 K": [0.61, 0.62, 0.74, 1.1], "900 K": [0.81, 0.82, 0.88, 1.2]}, "seebeck_mass_in_electron_masses": {"300 K": [0.49, 0.52, 0.85, 1.4], "600 K": [0.81, 0.84, 1.0, 1.3], "900 K": [1.0, 1.1, 1.1, 1.2]}, "highest_power_factor_over_relaxation_time_1e10_W_per_m_K2_s": {"300 K": 7.1, "600 K": 19, "900 K": 29}, "doping_at_that_power_factor_per_cm3": {"300 K": 4e+20, "600 K": 4e+20, "900 K": 4e+20}, "seebeck_coefficient_at_that_power_factor_microvolt_per_K": {"300 K": 76, "600 K": 126, "900 K": 155}, "with_a_coefficient_of_at_least_100_microvolt_per_K": {"highest_power_factor_over_relaxation_time_1e10_W_per_m_K2_s": {"300 K": 5.8}, "doping_at_that_power_factor_per_cm3": {"300 K": 1e+20}, "seebeck_coefficient_at_that_power_factor_microvolt_per_K": {"300 K": 101}}, "gap_of_these_bands_eV": 1.12}, "structure": {"cell": {"a": 13.09, "b": 7.636, "c": 7.179}, "sites": [["Ag", "8b", 0.159, 0.1581, 0], ["Si", "4a", 0, 0.3399, 0.472], ["Te", "4a", 0, 0.3473, 0.8393], ["Te", "8b", 0.1593, 0.186, 0.3817]], "relaxed_in": "r²SCAN+rVV10", "starting_structure": "a calculated one from the Alexandria database"}, "ground_state": {"method": "r²SCAN+rVV10", "program": "dft", "energy_above_hull_meV_per_atom": 22, "magnetic_order": "none"}, "notes_on_the_results": {"notes": ["The bands are r²SCAN's, corrected by a fit to HSE06's own levels at 38 k-points. Near the edges the fit misses a point that is left out of it by about 5 meV, on average.", "The bands have a gap of 1.12 eV, against a gap of 0.76 eV in r²SCAN with spin–orbit coupling.", "Within 0.3 eV of their top, the valence bands have maxima at Γ (one valley), at a point near k = (1, 0.23, 0) (2 valleys, in one spin–orbit branch, 0.10 eV lower), at Γ (one valley, 0.12 eV lower) and at a point near k = (1, 0.23, 0) (2 valleys, in one spin–orbit branch, 0.17 eV lower). Here k is in the reciprocal axes of the conventional cell. Valleys with a barrier of under 15 meV between them count as one. Where the coupling parts the spins, a valley that is named for a point may lie beside it.", "The undoped crystal's own electrons and holes change the coefficient by 10 μV/K or more up to 10¹⁸ per cm³ at 900 K, and the second set's often at heavier doping and lower temperature too. Those values hang on the gap, and on giving electrons and holes the same relaxation time.", "The undoped values hang on the gap, and the coefficient above all on the assumption that electrons and holes have the same relaxation time. At 900 K the two sets disagree even in its sign, so the bands alone don't settle it. At 600 and 900 K they hold only for a perfect crystal, since a real one's defects can outnumber so few carriers. At 600 K the coefficient can be tens of μV/K off, since the sums count no state over 18 kT from the Fermi level. At 300 K the gap is too wide for the sums to give them.", "The highest power factor is sought among the dopings of 10¹⁷ to 10²¹ per cm³ that give the coefficient the carriers' own sign, and leave the Fermi level within 0.5 eV of the gap. At 300 K its coefficient is under 100 μV/K in size, so the carriers' own conduction of heat would leave a poor thermoelectric.", "The remaining notes are on the crystal's structure and ground state.", "Another structure of this formula, one built by analogy with a form of Ag₂SiS₃, in space group P2_1/c, lies 7 meV per atom below the crystal."]}, "run_times": {"this_property": ["r²SCAN single point, 2 runs (12 atoms): 13 s (36 k-points) and 26 s (120 k-points) on 4 vCPUs (AMD EPYC).", "r²SCAN single point with band energies (12 atoms, 72 k-points, bands at 76 k-points): 19 s on 16 vCPUs (AMD EPYC).", "r²SCAN single point with band energies, 2 runs (12 atoms, 72 k-points): 18 s (bands at 7 k-points) and 19 s (bands at 11 k-points) on 4 vCPUs (AMD EPYC).", "r²SCAN+SOC single point with band energies, 8 runs (12 atoms, 60 k-points): from 26 s (bands at 8 k-points) to 84 s (bands at 76 k-points) on 16 vCPUs (AMD EPYC), summing to 6.5 min.", "Gaussian-process model of a hybrid's correction to the bands, 3 runs: 2 s each on 4 vCPUs (Intel Xeon), summing to 6 s.", "HSE06+SOC single point with band energies, 5 runs (12 atoms, 3×3×3 k-mesh, bands at 6 k-points, light settings): 2.1 to 2.4 min each on 32 vCPUs (AMD EPYC), summing to 11 min.", "BoltzTraP2, band interpolation and Boltzmann transport (12 atoms, 14 bands, 217 irreducible k-points): 9 s on 4 vCPUs (Intel Xeon).", "BoltzTraP2, band interpolation and search for valleys (12 atoms, 14 bands, 217 irreducible k-points): 7 s on 4 vCPUs (Intel Xeon).", "Together these used 8.0 vCPU-hours."]}}